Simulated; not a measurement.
{"material": "GaSe-type GaInS₂ (S–In–Ga–S from the bottom) on PtSe₂, antiparallel", "series": ["One layer on PtSe₂, antiparallel, on a common lattice: the upper layer changes", "GaSe-type GaInS₂ (S–In–Ga–S from the bottom) on one layer, antiparallel, on a common lattice: the lower layer changes"], "method": "Plane-wave PAW DFT in VASP, with static nuclei and a dipole correction, for a free-standing stack. It's relaxed in r²SCAN+rVV10 at 480 eV and 12×12 k-points, and again in each of rev-vdW-DF2, optB86b-vdW and LDA, on that method's own lattice. The layers are strained to one lattice, at which their tensions cancel, so there is no moiré. HSE06-D3(BJ) gives single points on the r²SCAN+rVV10 structures, at 350 eV and 9×9 k-points. Levels are generalised Kohn–Sham ones, on the mesh and the lines of symmetry, or for HSE06 on its mesh and at the main method's edges and valleys. Spin–orbit coupling is left out unless it's named, and starts with spin were tried in r²SCAN+rVV10. Each layer's type of structure is assumed, and it may never have been made in that form. The whole upper layer is shifted along the cell's long diagonal, and at each shift only its mean place in the plane is held. Each stacking keeps its symmetry, which in the hollows is threefold. Barriers and stresses are read from a Fourier series through those energies and slopes. Real bilayers switch by moving their walls, so the barrier gives no coercive field. The FFT grids are set by hand, so that compared runs share them, and VASP warns wherever one is under its accurate size.", "definitions": "In the eclipsed stacking the facing anions lie over each other, and the hollow ones are a third and two thirds of the cell's long diagonal from it. A stacking's letters are its planes' sites from the bottom, with capitals for the anions and a space between layers. Two layers are parallel if the sites run the same way from the first plane of each to its second. The binding energy is against the layers alone on the same lattice, per area of one interface, and a spacing is between the facing planes of atoms. The potential's step is the electrostatic potential in the vacuum above less that below, and so is positive where the dipole points up. An electron's vacuum level is that much higher below than above. The polarisation is the dipole per area, which is ε₀ times the step. The moved electrons are those that cross the middle of a gap as the layers are put together.", "known_errors": ["Against measurements, r²SCAN+rVV10's mean absolute error, as a share of their mean, is 16% for the steps of BN's and four dichalcogenides' parallel stacks of 2 to 6 layers (chiefly Wang et al., arXiv:2108.07659, and Cao et al., arXiv:2407.20303; 14 values, mostly too low; 18% in changes between like cases, with 13 of 16 the right way; mark met); 2.8% for a BN bilayer's steps up to 1.7 GPa (arXiv:2609.30491; 5 values, mostly too high; 13% in changes between like cases, with 10 of 10 the right way; mark met); 6% for the splittings at K between the layers of WSe₂ (2 values; 36% in changes between like cases, with 1 of 1 the right way; mark met); 7% for bilayers' shear modes (10 values, mostly too low; 29% in changes between like cases, with 4 of 4 the right way; mark met); 6% for their breathing modes (7 values, mostly too low; 48% in changes between like cases, with 5 of 5 the right way; mark met); 51% for a shear wall's width in WS₂ (Weston et al., arXiv:1911.12664, who don't define it; 1 value, too high; mark missed); 0.3% for hexagonal layers' lattice constants, against their bulk crystals' (11 values, mostly too high; 2.2% in changes between like cases, with 53 of 53 the right way; mark met); 1.6% for the distances between layers' middles, against their bulk crystals' (13 values, mostly too high; 3.4% in changes between like cases, with 67 of 67 the right way; mark met). The marks are our own, and were set beforehand.", "Barriers and binding energies weren't checked against measurements. In an early sample of these bilayers, the bridge's energy differs from the RPA's by 6% (40 cases, and 30% at worst) in r²SCAN+rVV10, and by 77% (40 cases, mostly above, and 124% at worst) in HSE06-D3(BJ). Neither the RPA nor HSE06-D3(BJ) has its own spacings, on which that energy depends steeply.", "The LDA has no long-range dispersion. Its binding energies in an early sample of bilayers differ from r²SCAN+rVV10's by 34% (144 cases, mostly below, and 50% at worst).", "In an early sample, Quantum ESPRESSO differs from VASP by 7% (47 cases, mostly below, and at worst −9.9 against +1.9 mV) in the step, and 11% (56 cases, mostly below, and 18% at worst) in the bridge's energy. Each such percentage is the sum of the differences' sizes over the sum of the values'. A later case can differ by more than the sample's worst.", "A Janus layer's own step differs between the codes through Quantum ESPRESSO's potentials, which were made for PBE. In one MoSSe layer its step is 11% under VASP's with PseudoDojo's and 5% over with SG15's, while harder potentials move VASP's by under 2%.", "Band edges and gaps weren't checked against measurements. These methods' gaps, HSE06's included, are usually under a free layer's quasiparticle gap."], "layers_from_the_bottom": [{"layer": "PtSe₂", "structure": "octahedral (T)", "r²SCAN+rVV10": {"own_lattice_constant_A": 3.687, "strain_percent": 0.3, "size_of_its_own_step_V": 0.0}}, {"layer": "GaSe-type GaInS₂ (S–In–Ga–S from the bottom)", "structure": "of GaSe's type", "r²SCAN+rVV10": {"own_lattice_constant_A": 3.709, "strain_percent": -0.31, "size_of_its_own_step_V": 0.418}}], "symmetry": "The two hollow stackings aren't related by symmetry, so they can differ in energy, and their dipoles needn't be opposite.", "lattice_constant_A": {"r²SCAN+rVV10": 3.698, "rev-vdW-DF2": 3.723, "optB86b-vdW": 3.717, "LDA": 3.669}, "binding_energy_in_the_lower_hollow_meV_per_A2": {"r²SCAN+rVV10": 16.81, "LDA": 11.44}, "stackings": {"first hollow": {"sites": "AbC AccA", "spacing_A": {"r²SCAN+rVV10": 3.066, "rev-vdW-DF2": 2.937, "optB86b-vdW": 2.95, "LDA": 2.779}, "potential's_step_mV": {"r²SCAN+rVV10": 497.0, "rev-vdW-DF2": 409.3, "optB86b-vdW": 416.9, "LDA": 471.9, "HSE06-D3(BJ)": 509.2}, "upward_force_left_on_the_upper_layer_eV_per_A_per_cell": {"HSE06-D3(BJ)": -0.114}, "electrons_moved_up_1e12_per_cm2": {"r²SCAN+rVV10": [-2.45]}, "shear_mode_of_rigid_layers_per_cm": {"r²SCAN+rVV10": 15.0, "rev-vdW-DF2": 16.1, "optB86b-vdW": 15.9, "LDA": 18.3}, "breathing_mode_of_rigid_layers_per_cm": {"r²SCAN+rVV10": 25.5, "rev-vdW-DF2": 26.1, "optB86b-vdW": 25.9, "LDA": 27.8}, "gap_eV": {"r²SCAN+rVV10": 1.553, "rev-vdW-DF2": 1.018, "rev-vdW-DF2 with spin–orbit coupling": 0.896, "optB86b-vdW": 1.06, "LDA": 1.042, "HSE06": 1.935}, "valence_and_conduction_edges_against_the_vacuum_above_eV": {"r²SCAN+rVV10": [-5.439, -3.886], "rev-vdW-DF2": [-5.393, -4.374], "rev-vdW-DF2 with spin–orbit coupling": [-5.27, -4.373], "optB86b-vdW": [-5.347, -4.287], "LDA": [-5.24, -4.198], "HSE06": [-5.621, -3.686]}, "their_places": {"r²SCAN+rVV10": ["0.25 of the way from Γ to K, with 82% and 18% on the layers from the bottom", "0.48 of the way from Γ to M, with 94% and 6% on the layers from the bottom"], "rev-vdW-DF2 with spin–orbit coupling": ["0.28 of the way from Γ to K, with 84% and 16% on the layers from the bottom", "Γ, with 8% and 92% on the layers from the bottom"], "HSE06": ["Γ, with 100% and 0% on the layers from the bottom", "Γ, with 3% and 97% on the layers from the bottom"]}}, "second hollow": {"sites": "AbC BaaB", "energy_over_the_first_hollow_meV_per_cell": {"r²SCAN+rVV10": -0.32, "rev-vdW-DF2": 1.16, "optB86b-vdW": 1.21, "LDA": 1.92, "HSE06-D3(BJ)": 4.61}, "spacing_A": {"r²SCAN+rVV10": 3.088, "rev-vdW-DF2": 2.965, "optB86b-vdW": 2.972, "LDA": 2.824}, "potential's_step_mV": {"r²SCAN+rVV10": 433.1, "rev-vdW-DF2": 329.7, "optB86b-vdW": 340.8, "LDA": 358.9, "HSE06-D3(BJ)": 449.8}, "upward_force_left_on_the_upper_layer_eV_per_A_per_cell": {"HSE06-D3(BJ)": -0.111}, "electrons_moved_up_1e12_per_cm2": {"r²SCAN+rVV10": [-0.15]}, "shear_mode_of_rigid_layers_per_cm": {"r²SCAN+rVV10": 14.6, "rev-vdW-DF2": 15.2, "optB86b-vdW": 15.2, "LDA": 16.7}, "breathing_mode_of_rigid_layers_per_cm": {"r²SCAN+rVV10": 26.0, "rev-vdW-DF2": 27.0, "optB86b-vdW": 26.8, "LDA": 28.6}, "gap_eV": {"r²SCAN+rVV10": 1.554, "rev-vdW-DF2": 1.076, "rev-vdW-DF2 with spin–orbit coupling": 0.957, "optB86b-vdW": 1.115, "LDA": 1.125, "HSE06": 1.959}, "valence_and_conduction_edges_against_the_vacuum_above_eV": {"r²SCAN+rVV10": [-5.501, -3.947], "rev-vdW-DF2": [-5.468, -4.392], "rev-vdW-DF2 with spin–orbit coupling": [-5.348, -4.391], "optB86b-vdW": [-5.418, -4.303], "LDA": [-5.348, -4.222], "HSE06": [-5.674, -3.715]}, "their_places": {"r²SCAN+rVV10": ["0.24 of the way from Γ to K, with 82% and 18% on the layers from the bottom", "0.48 of the way from Γ to M, with 94% and 6% on the layers from the bottom"], "rev-vdW-DF2 with spin–orbit coupling": ["0.28 of the way from Γ to K, with 85% and 15% on the layers from the bottom", "Γ, with 7% and 93% on the layers from the bottom"], "HSE06": ["Γ, with 100% and 0% on the layers from the bottom", "0.44 of the way from Γ to M, with 95% and 5% on the layers from the bottom"]}}, "bridge": {"sites": "midway between the hollows", "energy_over_the_first_hollow_meV_per_cell": {"r²SCAN+rVV10": 16.72, "LDA": 22.02, "HSE06-D3(BJ)": 30.47}, "spacing_A": {"r²SCAN+rVV10": 3.201, "LDA": 2.96}, "potential's_step_mV": {"r²SCAN+rVV10": 454.7, "LDA": 401.2, "HSE06-D3(BJ)": 471.2}, "upward_force_left_on_the_upper_layer_eV_per_A_per_cell": {"HSE06-D3(BJ)": -0.106}}, "eclipsed": {"sites": "AbC CbbC", "energy_over_the_first_hollow_meV_per_cell": {"r²SCAN+rVV10": 78.0, "optB86b-vdW": 85.36, "LDA": 80.09, "HSE06-D3(BJ)": 137.34}, "spacing_A": {"r²SCAN+rVV10": 3.78, "rev-vdW-DF2": 3.671, "optB86b-vdW": 3.668, "LDA": 3.638}, "potential's_step_mV": {"r²SCAN+rVV10": 418.6, "rev-vdW-DF2": 326.9, "optB86b-vdW": 339.9, "LDA": 359.5, "HSE06-D3(BJ)": 443.1}, "upward_force_left_on_the_upper_layer_eV_per_A_per_cell": {"HSE06-D3(BJ)": -0.09}}}, "sliding_between_the_hollows": {"change_in_the_step_from_the_first_to_the_second_mV": {"r²SCAN+rVV10": -63.9, "rev-vdW-DF2": -79.6, "optB86b-vdW": -76.1, "LDA": -113.0, "HSE06-D3(BJ)": -59.5}, "half_the_change_in_polarisation_pC_per_m": {"r²SCAN+rVV10": 0.283, "rev-vdW-DF2": 0.352, "optB86b-vdW": 0.337, "LDA": 0.5, "HSE06-D3(BJ)": 0.263}, "methods_agree_on_that_change's_sign": "yes", "methods_agree_on_the_lower_hollow": "no", "barrier_from_the_lower_hollow_meV_per_cell": {"r²SCAN+rVV10": 17.04, "LDA": 22.02}, "barrier_from_the_lower_hollow_meV_per_A2": {"r²SCAN+rVV10": 1.439, "LDA": 1.889}, "barrier_from_the_higher_hollow_meV_per_cell": {"r²SCAN+rVV10": 16.72, "LDA": 20.1}, "largest_shear_stress_out_of_the_lower_hollow_MPa": {"r²SCAN+rVV10": 333.0, "optB86b-vdW": 381.0, "LDA": 466.0}}, "r²SCAN+rVV10_along_the_long_diagonal": {"shift_from_the_eclipsed_stacking_A": [0.0, 1.068, 2.135, 2.669, 3.203, 3.736, 4.27, 5.338], "energy_meV_per_cell": [78.0, 50.08, 0.0, 9.72, 16.72, 9.24, -0.32, 49.73], "spacing_A": [3.78, 3.493, 3.066, 3.145, 3.201, 3.154, 3.088, 3.491], "potential's_step_mV": [418.6, 438.5, 497.0, 479.3, 454.7, 440.2, 433.1, 429.9]}, "r²SCAN+rVV10_structure_in_the_second_hollow": {"cell_A": [[3.2026, -1.849, 0.0], [3.2026, 1.849, 0.0], [0.0, 0.0, 25.0]], "fractional_positions": {"Se": "0.0000 0.0000 0.2867; 0.6667 0.6667 0.3923", "Pt": "0.3333 0.3333 0.3395", "S": "0.3333 0.3333 0.5158; 0.3333 0.3333 0.7126", "In": "0.0000 0.0000 0.5667", "Ga": "0.0000 0.0000 0.6715"}}, "run_times": ["r²SCAN+rVV10 relaxation in VASP, 10 runs (3 to 4 atoms): 47 to 598 s each on 8 vCPUs (AMD EPYC, Intel Xeon).", "r²SCAN+rVV10 relaxation in VASP, 10 runs (4 to 7 atoms): 334 to 2,560 s each on 16 vCPUs (AMD EPYC, Intel Xeon).", "r²SCAN+rVV10 single point and bands in VASP, 2 runs (7 atoms): 210 to 293 s each on 32 vCPUs (AMD EPYC).", "r²SCAN+rVV10 single points in VASP, 2 runs (7 atoms): 741 to 883 s each on 16 vCPUs (Intel Xeon).", "rev-vdW-DF2 relaxation in VASP, 13 runs (3 to 7 atoms): 44 to 371 s each on 8 vCPUs (AMD EPYC, Intel Xeon).", "rev-vdW-DF2 relaxation in VASP, 5 runs (7 atoms): 323 to 741 s each on 16 vCPUs (AMD EPYC, Intel Xeon).", "rev-vdW-DF2 single point and bands in VASP, 2 runs (7 atoms): 191 to 229 s each on 16 vCPUs (AMD EPYC).", "rev-vdW-DF2 single point and bands with spin–orbit coupling in VASP, 2 runs (7 atoms): 549 to 844 s each on 32 vCPUs (AMD EPYC).", "rev-vdW-DF2 single points in VASP, 2 runs (7 atoms): 567 to 1,004 s each on 8 vCPUs (AMD EPYC).", "optB86b-vdW relaxation in VASP, 13 runs (3 to 7 atoms): 48 to 411 s each on 8 vCPUs (AMD EPYC, Intel Xeon).", "optB86b-vdW relaxation in VASP, 5 runs (7 atoms): 232 to 523 s each on 16 vCPUs (AMD EPYC, Intel Xeon).", "optB86b-vdW single point and bands in VASP, 2 runs (7 atoms): 164 to 354 s each on 16 vCPUs (AMD EPYC).", "optB86b-vdW single points in VASP, 2 runs (7 atoms): 430 to 573 s each on 8 vCPUs (AMD EPYC, Intel Xeon).", "LDA relaxation in VASP, 13 runs (3 to 7 atoms): 29 to 400 s each on 8 vCPUs (AMD EPYC, Intel Xeon).", "LDA relaxation in VASP, 5 runs (7 atoms): 357 to 545 s each on 16 vCPUs (AMD EPYC, Intel Xeon).", "LDA single point and bands in VASP, 2 runs (7 atoms): 83 to 141 s each on 16 vCPUs (Intel Xeon).", "LDA single points in VASP, 2 runs (7 atoms): 467 to 504 s each on 8 vCPUs (AMD EPYC).", "HSE06-D3(BJ) single point in VASP, 4 runs (7 atoms): 1,324 to 1,742 s each on 32 vCPUs (AMD EPYC, Intel Xeon).", "r²SCAN+rVV10 single points with spin in VASP, 2 runs (7 atoms): 391 to 582 s each on 16 vCPUs (AMD EPYC).", "r²SCAN+rVV10 single points of the layers, together and alone, in VASP, 2 runs (7 atoms): 313 to 315 s each on 16 vCPUs (AMD EPYC, Intel Xeon).", "r²SCAN+rVV10 relaxation in VASP (7 atoms): 666 s on 32 vCPUs (AMD EPYC)."]}